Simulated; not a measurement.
{"formula": "CaLa2C", "space_group": "P-3m1", "property": "plasma frequency and Fermi velocity", "method": {"name": "r²SCAN", "program": "The DFT code and BoltzTraP2 26.3.1", "known_error": "In our tests on 28 metals, its plasma frequencies missed the measured ones by 13% in the median and were mostly too high, most of all in the magnets Fe and FeSn, at 1.7 and 2.6 times the measured."}, "notes": ["BoltzTraP2 interpolated the bands from 204 irreducible k-points. The sums over the Fermi surface are at 300 K, without spin–orbit coupling. The plasma frequency is Drude's, unscreened. All electrons are taken to have one mean free path λ, which isn't calculated. Correlations that make electrons heavier are left out.", "These are the figures of the magnetic order that is given, and can change much with that order."], "structure": {"cell": {"a": 3.797, "c": 10.193}, "sites": [["Ca", "1a", 0, 0, 0], ["La", "2d", "1/3", "2/3", 0.3586], ["C", "1b", 0, 0, 0.5]], "relaxed_in": "r²SCAN", "starting_structure": "a calculated one from the Alexandria database"}, "values": {"plasma_frequency_eV": 2.6, "rms_fermi_velocity_1e5_m_per_s": 3.47, "resistivity_times_mean_free_path_1e-16_ohm_m2": 26.0, "lowest_plasma_frequency_eV": 2.25, "highest_plasma_frequency_eV": 2.76, "resistivity_times_mean_free_path_along_best_axis_1e-16_ohm_m2": 23.4, "resistivity_times_mean_free_path_along_worst_axis_1e-16_ohm_m2": 33.4}, "ground_state": {"method": "r²SCAN", "program": "dft", "energy_above_hull_meV_per_atom": null, "magnetic_order": "antiferromagnetic"}, "notes_on_the_results": {"notes": ["The plasma frequency is 2.76 eV in the ab plane and 2.25 along c, with a root mean square of 2.60. On their own k-mesh, these sums have 0.68 states per eV and atom at the Fermi level.", "The resistivity times λ is 23.4 × 10⁻¹⁶ Ω m² in the ab plane and 33.4 along c, with a harmonic mean of 26.0.", "The remaining notes are on the crystal's structure and ground state.", "The spin density's absolute value adds up to 0.89 μB per formula unit, and the moments within atomic spheres, without their signs, to 0.03. Before it's relaxed, this state lies 13.5 meV per atom below the one without spin. Another pattern of the spins is too close in energy to rank, so the pattern is in doubt, and with it the bands near the Fermi level. DFT often gives a metal weak moments that the real one lacks, so this one's may not be real.", "The energy above the hull has no value, since the competing phases weren't searched for spins that no one atom holds, which could lower them too."]}, "run_times": {"this_property": ["r²SCAN single point with band energies, 3 runs (4 atoms, 1,944 k-points, spin-polarised): from 3.4 min (bands at 320 k-points) to 4.6 min (bands at 204 k-points) on 4 vCPUs (Intel Xeon), summing to 13 min.", "BoltzTraP2, band interpolation and Boltzmann transport, 2 runs (4 atoms, 8 bands): 6 s (204 irreducible k-points) and 7 s (69 irreducible k-points) on 4 vCPUs (AMD EPYC).", "Together these used 51 vCPU-minutes."]}}